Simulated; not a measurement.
{"formula": "Sr2Co2CP2", "space_group": "C2/m", "property": "band gap", "method": {"name": "HSE06, without phonons or spin–orbit coupling", "program": "dft", "known_error": "In our tests HSE06 closed several narrow gaps, of up to 0.3 eV, and an optical one of 0.75 eV. A zero can also be false where the real crystal has a lower symmetry."}, "notes": ["The run keeps the crystal's symmetry, so it could miss a gap that needs orbitals or charges to order.", "The remaining notes are on the crystal's structure and ground state.", "r²SCAN puts the magnetic metals Cr, Fe and Co too low in energy beside many of their compounds, so one that has been made can seem unstable, most of all where that element is among its competing phases.", "r²SCAN can give a metal moments that are too large, or that the real one lacks, and can choose the wrong order."], "caution": "Some of these results are doubtful; see the notes after them.", "structure": {"cell": {"a": 10.843, "b": 3.873, "c": 7.032, "beta": 124.28}, "sites": [["Sr", "4i", 0.4416, 0, 0.6813], ["Co", "4i", 0.1811, 0, 0.0666], ["C", "2a", 0, 0, 0], ["P", "4i", 0.1988, 0, 0.7627]], "relaxed_in": "r²SCAN", "starting_structure": "a calculated one from the Alexandria database"}, "values": {"band_gap_eV": 0.0, "sizes_of_the_largest_moments_within_atomic_spheres_μB": {"Co": 1.53}}, "ground_state": {"method": "r²SCAN", "program": "dft", "energy_above_hull_meV_per_atom": 136, "band_gap_eV": 0.0, "magnetic_order": "antiferromagnetic"}, "notes_on_the_results": {"notes": ["The moments change markedly in HSE06: one on Co is 1.53 μB, against 0.60 μB in r²SCAN.", "The remaining notes are on the crystal's structure and ground state.", "In its magnetic order, a distortion strains the crystal by up to 0.3% and shifts atoms by up to 0.01 Å, which is averaged out in the structure that is given."]}, "run_times": {"this_property": ["HSE06 single point with band energies (14 atoms, 80 k-points, bands at 15 k-points, spin-polarised): 1.9 min on 32 vCPUs (Intel Xeon).", "HSE06 single point (14 atoms, 80 k-points, spin-polarised): 94 s on 32 vCPUs (Intel Xeon).", "Together these used 1.9 vCPU-hours."]}}